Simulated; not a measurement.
{"material": "SrZrO₃/Sr₀.₅Ca₀.₅ZrO₃ on NdScO₃(001)", "family": "junctions of perovskite oxides", "design": {"substrate": "NdScO3", "face": "001", "first": "SrZrO3", "second": "Sr0.5Ca0.5ZrO3"}, "junction": "SrZrO₃/Sr₀.₅Ca₀.₅ZrO₃ on NdScO₃(001)", "structure": "perovskite", "substrate": "NdScO₃", "face": "(001)", "method": {"program": "dft", "version": "0.2.0 for most permittivities and relaxations of superlattices", "settings": "PAW at 520 eV. Each layer is relaxed in r²SCAN as a strained bulk crystal. Its band edges are those of a dielectric-dependent hybrid, which is PBE0 with its share of exact exchange set once to the inverse of the layer's electronic permittivity in r²SCAN. r²SCAN adds the shifts from a finer k-mesh and from spin–orbit coupling. The potentials at the atoms of an r²SCAN superlattice line up the two layers, whose middles are held while the interfaces relax, and the barriers are the mean of its two interfaces'."}, "check_against_measurements": {"summary": "The barrier for holes was compared with five measured junctions (Schafranek et al., 2011; Treske et al., 2015; Baniecki et al., 2017; Kim et al., 2019; Hoffmann et al., 2026), which are too few for a verdict. Two of the five are photoemission values that their authors think 0.3 and 0.4 eV too small, and two more junctions were left out since laboratories disagree. Its mean error was 0.58 eV in a value, more than the measured values' mean size of 0.34 eV, and 0.43 eV in a change between two junctions, which beats predicting no change (0.73 eV) only through one of the five. Two barriers calculated as 1.1 eV were measured as 0.16 and 0.30 eV, and one calculated as −0.54 eV as 0.15 eV. HSE06, which hadn't been chosen beforehand, did better on the same five, with 0.37 eV in a value and 0.16 eV in a change. The barrier for electrons did worse than predicting no change, with a mean error of 1.2 eV on six junctions, whose values were derived from valence offsets and gaps, or from tunnelling fits that their authors call underestimates (Kim et al., 2017 and 2019; Cho et al., 2021). Alloys and the gaps are unchecked.", "properties": {"barrier for holes": {"bar": "missed, with too few cases, an error in a change of 0.43 eV, against a bar of 0.35 and 0.73 for predicting no change, and an error in a value of 0.58 eV, against a bar of 0.17", "least_change_taken_as_resolved": "0.75 eV"}}, "failed": {"barrier for electrons": "an error in a change of 0.83 eV, against a bar of 0.13 and 0.27 for predicting no change"}}, "warnings": "An alloy is one small ordered cell, the interfaces are undoped, and the atoms don't vibrate. Whether a layer could be grown, or would relax its strain, separate or take another structure, is untested. Each bulk layer keeps a centre of inversion, so a ferroelectric is calculated unpolarised. The superlattice's free planes can polarise. In five junctions with a titanate, barring their moves in the plane changed the r²SCAN line-up by up to 0.05 eV. Relaxed in the DFT code's r²SCAN, eleven alloys' lattice constants lay from 0.1% below to 0.8% above the interpolated ones, so an alloy's strains can be out by that much. Two B cations in equal amounts are in rock-salt order, whose gap may be far from a random alloy's. The layers share an AO plane at one interface and a BO₂ plane at the other, and the barriers are the mean of the two. Those planes leave no charge even where the cations' valences differ, so any electron gas is left out.", "definitions": "The barrier for electrons is the second layer's conduction edge less the first's, and that for holes is the first's valence edge less the second's. Of the four methods, the last is the result, and the only one that the check against measurements speaks of. The substrate only sets the lattice in the plane. Strain is positive under tension, against a lattice that in an alloy is interpolated linearly between calculated ones.", "barriers_from_the_first_layer_into_the_second_eV": {"r²SCAN": {"electrons": 0.099, "holes": 0.013}, "HSE06": {"electrons": 0.117, "holes": 0.002}, "dielectric-dependent hybrid": {"electrons": 0.118, "holes": -0.005}, "that hybrid with spin–orbit coupling": {"electrons": 0.123, "holes": -0.003}}, "calculated_alignment": "between straddling and staggered, as one barrier is under 0.1 eV", "layers": [{"material": "SrZrO₃", "is_an_ordered_model_of_an_alloy": false, "strains_along_the_cell_vectors_in_the_plane_percent": [-2.22, -2.22], "principal_strains_in_the_plane_percent": [-2.22, -2.22], "strain_along_the_growth_percent": 1.66, "mean_bonds_A": {"Zr–O": 2.085}, "mean_B_O_B_angles_degrees": {"in the plane": 152.8, "across the plane": 159.9}, "electronic_permittivity_r2scan": 4.26, "share_of_exact_exchange": 0.235, "orbitals_of_the_edges_r2scan": {"valence": {"O 2p": 0.978, "Zr 4p": 0.005, "Sr 5s": 0.008}, "conduction": {"O 2p": 0.026, "Zr 4d": 0.974}}, "gap_eV": {"r²SCAN": 4.237, "HSE06": 5.28, "dielectric-dependent hybrid": 5.898, "that hybrid with spin–orbit coupling": 5.878}, "structure_before_relaxing_A": {"symbols": ["O", "O", "O", "O", "O", "O", "O", "O", "O", "O", "O", "O", "Zr", "Zr", "Zr", "Zr", "Sr", "Sr", "Sr", "Sr"], "cell": [[5.683, 0.0, 0.0], [0.0, 5.683, 0.0], [0.0, 0.0, 8.33145]], "positions": [[1.278675, 1.562825, -0.208271], [4.120175, 1.278675, 0.208271], [1.562825, 4.404325, -0.208271], [4.404325, 4.120175, 0.208271], [0.28417, 0.0, 2.082862], [2.55733, 2.8415, 2.082862], [1.278675, 1.562825, 4.373996], [4.120175, 1.278675, 3.957454], [1.562825, 4.404325, 4.373996], [4.404325, 4.120175, 3.957454], [-0.28417, 0.0, 6.248587], [3.12567, 2.8415, 6.248587], [0.0, 0.0, 0.0], [2.8415, 2.8415, 0.0], [0.0, 0.0, 4.165725], [2.8415, 2.8415, 4.165725], [2.8415, 0.0, 2.082862], [0.0, 2.8415, 2.082862], [2.8415, 0.0, 6.248587], [0.0, 2.8415, 6.248587]]}, "structure_after_relaxing_A": {"symbols": ["O", "O", "O", "O", "O", "O", "O", "O", "O", "O", "O", "O", "Zr", "Zr", "Zr", "Zr", "Sr", "Sr", "Sr", "Sr"], "cell": [[5.683, 0.0, 0.0], [0.0, 5.683, 0.0], [0.0, 0.0, 8.356698]], "positions": [[1.140377, 1.701218, 8.075453], [3.981877, 1.140282, 0.281245], [1.701123, 4.542718, 8.075453], [4.542623, 3.981782, 0.281245], [0.360466, 0.08831, 2.089175], [2.481034, 2.92981, 2.089175], [1.140377, 1.701218, 4.459594], [3.981877, 1.140282, 3.897104], [1.701123, 4.542718, 4.459594], [4.542623, 3.981782, 3.897104], [5.322534, -0.08831, 6.267524], [3.201966, 2.75319, 6.267524], [0.0, 0.0, 0.0], [2.8415, 2.8415, 0.0], [0.0, 0.0, 4.178349], [2.8415, 2.8415, 4.178349], [2.86302, -0.164521, 2.089175], [-0.02152, 2.676979, 2.089175], [2.81998, 0.164521, 6.267524], [0.02152, 3.006021, 6.267524]]}}, {"material": "Sr₀.₅Ca₀.₅ZrO₃", "is_an_ordered_model_of_an_alloy": true, "strains_along_the_cell_vectors_in_the_plane_percent": [-1.03, -1.03], "principal_strains_in_the_plane_percent": [-1.03, -1.03], "strain_along_the_growth_percent": 0.95, "mean_bonds_A": {"Zr–O": 2.094}, "mean_B_O_B_angles_degrees": {"in the plane": 149.2, "across the plane": 151.9}, "electronic_permittivity_r2scan": 4.26, "share_of_exact_exchange": 0.235, "orbitals_of_the_edges_r2scan": {"valence": {"O 2p": 0.987, "Zr 4p": 0.01}, "conduction": {"O 2p": 0.033, "Zr 4d": 0.966}}, "gap_eV": {"r²SCAN": 4.349, "HSE06": 5.4, "dielectric-dependent hybrid": 6.011, "that hybrid with spin–orbit coupling": 5.998}, "structure_before_relaxing_A": {"symbols": ["O", "O", "O", "O", "O", "O", "O", "O", "O", "O", "O", "O", "Zr", "Zr", "Zr", "Zr", "Sr", "Ca", "Sr", "Ca"], "cell": [[5.683, 0.0, 0.0], [0.0, 5.683, 0.0], [0.0, 0.0, 8.170476]], "positions": [[1.278675, 1.562825, -0.204272], [4.120175, 1.278675, 0.204272], [1.562825, 4.404325, -0.204272], [4.404325, 4.120175, 0.204272], [0.284136, 0.0, 2.042619], [2.557364, 2.8415, 2.042619], [1.278675, 1.562825, 4.28951], [4.120175, 1.278675, 3.880966], [1.562825, 4.404325, 4.28951], [4.404325, 4.120175, 3.880966], [-0.284136, 0.0, 6.127857], [3.125636, 2.8415, 6.127857], [0.0, 0.0, 0.0], [2.8415, 2.8415, 0.0], [0.0, 0.0, 4.085238], [2.8415, 2.8415, 4.085238], [2.8415, 0.0, 2.042619], [0.0, 2.8415, 2.042619], [2.8415, 0.0, 6.127857], [0.0, 2.8415, 6.127857]]}, "structure_after_relaxing_A": {"symbols": ["O", "O", "O", "O", "O", "O", "O", "O", "O", "O", "O", "O", "Zr", "Zr", "Zr", "Zr", "Sr", "Ca", "Sr", "Ca"], "cell": [[5.683, 0.0, 0.0], [0.0, 5.683, 0.0], [0.0, 0.0, 8.19741]], "positions": [[1.123225, 1.718918, 7.75115], [3.969769, 1.130002, 0.268907], [1.713231, 4.552998, 7.928503], [4.559775, 3.964082, 0.44626], [0.41481, 0.276451, 2.049353], [2.314132, 2.876624, 2.049353], [1.123225, 1.718918, 4.544966], [3.969769, 1.130002, 3.829798], [1.713231, 4.552998, 4.367612], [4.559775, 3.964082, 3.652445], [5.26819, -0.276451, 6.148058], [3.368868, 2.806376, 6.148058], [-0.0, -0.0, 0.0], [2.8415, 2.8415, 0.0], [-0.0, -0.0, 4.098705], [2.8415, 2.8415, 4.098705], [2.877476, -0.203435, 2.049353], [-0.017767, 2.636662, 2.049353], [2.805524, 0.203435, 6.148058], [0.017767, 3.046338, 6.148058]]}}], "superlattice": {"thicknesses_A": {"Sr₀.₅Ca₀.₅ZrO₃": 22.5, "SrZrO₃": 27.2}, "atoms_held": [1, 3, 6, 8, 11, 14, 17, 20, 23, 26, 29, 31, 34, 36, 39, 42, 45, 48, 51, 53, 56, 59, 63, 66, 70, 73, 76, 79, 82, 85, 89, 92, 95, 98, 102, 105, 108, 111, 115, 118], "structure_before_relaxing_A": {"symbols": ["O", "O", "O", "O", "O", "O", "O", "O", "O", "O", "O", "O", "O", "O", "O", "O", "O", "O", "O", "O", "O", "O", "O", "O", "O", "O", "O", "O", "O", "O", "O", "O", "O", "Zr", "Zr", "Zr", "Zr", "Zr", "Zr", "Zr", "Zr", "Zr", "Zr", "Zr", "Sr", "Sr", "Sr", "Ca", "Ca", "Ca", "Sr", "Sr", "Ca", "Ca", "Ca", "O", "O", "O", "O", "O", "O", "O", "O", "O", "O", "O", "O", "O", "O", "O", "O", "O", "O", "O", "O", "O", "O", "O", "O", "O", "O", "O", "O", "O", "O", "O", "O", "O", "O", "O", "O", "O", "O", "O", "Zr", "Zr", "Zr", "Zr", "Zr", "Zr", "Zr", "Zr", "Zr", "Zr", "Zr", "Zr", "Zr", "Sr", "Sr", "Sr", "Sr", "Sr", "Sr", "Sr", "Sr", "Sr", "Sr", "Sr", "Sr", "Sr"], "cell": [[5.683, 0.0, 0.0], [0.0, 5.683, 0.0], [0.0, 0.0, 49.702146]], "positions": [[1.123225, 1.718918, 49.255886], [1.123225, 1.718918, 7.75115], [1.123225, 1.718918, 15.94856], [3.969769, 1.130002, 8.466317], [3.969769, 1.130002, 16.663727], [1.713231, 4.552998, 49.433239], [1.713231, 4.552998, 7.928503], [1.713231, 4.552998, 16.125913], [4.559775, 3.964082, 8.64367], [4.559775, 3.964082, 16.84108], [0.41481, 0.276451, 2.049353], [0.41481, 0.276451, 10.246763], [0.41481, 0.276451, 18.444173], [2.314132, 2.876624, 2.049353], [2.314132, 2.876624, 10.246763], [2.314132, 2.876624, 18.444173], [1.123225, 1.718918, 4.544966], [1.123225, 1.718918, 12.742376], [1.123225, 1.718918, 20.939786], [3.969769, 1.130002, 3.829798], [3.969769, 1.130002, 12.027208], [3.969769, 1.130002, 20.224618], [1.713231, 4.552998, 4.367612], [1.713231, 4.552998, 12.565022], [1.713231, 4.552998, 20.762432], [4.559775, 3.964082, 3.652445], [4.559775, 3.964082, 11.849855], [4.559775, 3.964082, 20.047265], [5.26819, 5.406549, 6.148058], [5.26819, 5.406549, 14.345468], [3.368868, 2.806376, 6.148058], [3.368868, 2.806376, 14.345468], [3.368868, 2.806376, 22.542878], [0.0, 0.0, -0.0], [0.0, 0.0, 8.19741], [0.0, 0.0, 16.39482], [2.8415, 2.8415, 8.19741], [2.8415, 2.8415, 16.39482], [0.0, 0.0, 4.098705], [0.0, 0.0, 12.296115], [0.0, 0.0, 20.493525], [2.8415, 2.8415, 4.098705], [2.8415, 2.8415, 12.296115], [2.8415, 2.8415, 20.493525], [2.877476, 5.479565, 2.049353], [2.877476, 5.479565, 10.246763], [2.877476, 5.479565, 18.444173], [5.665233, 2.636662, 2.049353], [5.665233, 2.636662, 10.246763], [5.665233, 2.636662, 18.444173], [2.805524, 0.203435, 6.148058], [2.805524, 0.203435, 14.345468], [0.017767, 3.046338, 6.148058], [0.017767, 3.046338, 14.345468], [0.017767, 3.046338, 22.542878], [1.140377, 1.701218, 24.350807], [1.140377, 1.701218, 32.707505], [1.140377, 1.701218, 41.064203], [3.981877, 1.140282, 24.913297], [3.981877, 1.140282, 33.269995], [3.981877, 1.140282, 41.626693], [3.981877, 1.140282, 0.281245], [1.701123, 4.542718, 24.350807], [1.701123, 4.542718, 32.707505], [1.701123, 4.542718, 41.064203], [4.542623, 3.981782, 24.913297], [4.542623, 3.981782, 33.269995], [4.542623, 3.981782, 41.626693], [4.542623, 3.981782, 0.281245], [0.360466, 0.08831, 26.721227], [0.360466, 0.08831, 35.077925], [0.360466, 0.08831, 43.434623], [2.481034, 2.92981, 26.721227], [2.481034, 2.92981, 35.077925], [2.481034, 2.92981, 43.434623], [1.140377, 1.701218, 29.091646], [1.140377, 1.701218, 37.448344], [1.140377, 1.701218, 45.805042], [3.981877, 1.140282, 28.529156], [3.981877, 1.140282, 36.885854], [3.981877, 1.140282, 45.242552], [1.701123, 4.542718, 29.091646], [1.701123, 4.542718, 37.448344], [1.701123, 4.542718, 45.805042], [4.542623, 3.981782, 28.529156], [4.542623, 3.981782, 36.885854], [4.542623, 3.981782, 45.242552], [5.322534, 5.59469, 22.542878], [5.322534, 5.59469, 30.899576], [5.322534, 5.59469, 39.256274], [5.322534, 5.59469, 47.612972], [3.201966, 2.75319, 30.899576], [3.201966, 2.75319, 39.256274], [3.201966, 2.75319, 47.612972], [-0.0, 0.0, 24.632052], [-0.0, 0.0, 32.98875], [-0.0, 0.0, 41.345448], [2.8415, 2.8415, 24.632052], [2.8415, 2.8415, 32.98875], [2.8415, 2.8415, 41.345448], [2.8415, 2.8415, -0.0], [-0.0, 0.0, 28.810401], [-0.0, 0.0, 37.167099], [-0.0, 0.0, 45.523797], [2.8415, 2.8415, 28.810401], [2.8415, 2.8415, 37.167099], [2.8415, 2.8415, 45.523797], [2.86302, 5.518479, 26.721227], [2.86302, 5.518479, 35.077925], [2.86302, 5.518479, 43.434623], [5.66148, 2.676979, 26.721227], [5.66148, 2.676979, 35.077925], [5.66148, 2.676979, 43.434623], [2.81998, 0.164521, 22.542878], [2.81998, 0.164521, 30.899576], [2.81998, 0.164521, 39.256274], [2.81998, 0.164521, 47.612972], [0.02152, 3.006021, 30.899576], [0.02152, 3.006021, 39.256274], [0.02152, 3.006021, 47.612972]]}, "structure_after_relaxing_A": {"symbols": ["O", "O", "O", "O", "O", "O", "O", "O", "O", "O", "O", "O", "O", "O", "O", "O", "O", "O", "O", "O", "O", "O", "O", "O", "O", "O", "O", "O", "O", "O", "O", "O", "O", "Zr", "Zr", "Zr", "Zr", "Zr", "Zr", "Zr", "Zr", "Zr", "Zr", "Zr", "Sr", "Sr", "Sr", "Ca", "Ca", "Ca", "Sr", "Sr", "Ca", "Ca", "Ca", "O", "O", "O", "O", "O", "O", "O", "O", "O", "O", "O", "O", "O", "O", "O", "O", "O", "O", "O", "O", "O", "O", "O", "O", "O", "O", "O", "O", "O", "O", "O", "O", "O", "O", "O", "O", "O", "O", "O", "Zr", "Zr", "Zr", "Zr", "Zr", "Zr", "Zr", "Zr", "Zr", "Zr", "Zr", "Zr", "Zr", "Sr", "Sr", "Sr", "Sr", "Sr", "Sr", "Sr", "Sr", "Sr", "Sr", "Sr", "Sr", "Sr"], "cell": [[5.683, 0.0, 0.0], [0.0, 5.683, 0.0], [0.0, 0.0, 49.702146]], "positions": [[1.160898, 1.684175, 49.356154], [1.123225, 1.718918, 7.75115], [1.124429, 1.718209, 15.949837], [3.969769, 1.130002, 8.466317], [3.97022, 1.131491, 16.668407], [1.715295, 4.549571, 49.407331], [1.713231, 4.552998, 7.928503], [1.712261, 4.552597, 16.128215], [4.559775, 3.964082, 8.64367], [4.558327, 3.965958, 16.84877], [0.410759, 0.254689, 2.052843], [0.41481, 0.276451, 10.246763], [0.416042, 0.27867, 18.451376], [2.318318, 2.900202, 2.051274], [2.314132, 2.876624, 10.246763], [2.313625, 2.878114, 18.452164], [1.127232, 1.713821, 4.536961], [1.123225, 1.718918, 12.742376], [1.116856, 1.729459, 20.956239], [3.970193, 1.128233, 3.823599], [3.969769, 1.130002, 12.027208], [3.970259, 1.134308, 20.230809], [1.712438, 4.548749, 4.38011], [1.713231, 4.552998, 12.565022], [1.719634, 4.562144, 20.773059], [4.564397, 3.958059, 3.648184], [4.559775, 3.964082, 11.849855], [4.559246, 3.968432, 20.069435], [5.264339, 5.405617, 6.148554], [5.26819, 5.406549, 14.345468], [3.37216, 2.803693, 6.148104], [3.368868, 2.806376, 14.345468], [3.357681, 2.788749, 22.558251], [0.0085, -0.005917, 0.000962], [0.0, 0.0, 8.19741], [0.000348, 0.00108, 16.399042], [2.8415, 2.8415, 8.19741], [2.840757, 2.841953, 16.398529], [-0.000791, -0.004706, 4.100331], [0.0, 0.0, 12.296115], [0.002062, 0.004203, 20.504387], [2.846258, 2.844745, 4.10013], [2.8415, 2.8415, 12.296115], [2.834808, 2.839374, 20.504755], [2.875736, 5.489364, 2.040665], [2.877476, 5.479565, 10.246763], [2.879398, 5.479289, 18.452333], [5.673501, 2.623387, 2.038642], [5.665233, 2.636662, 10.246763], [5.661241, 2.639812, 18.45734], [2.805349, 0.205592, 6.148914], [2.805524, 0.203435, 14.345468], [0.021844, 3.045131, 6.144397], [0.017767, 3.046338, 14.345468], [0.00335, 3.054296, 22.57085], [1.11234, 1.730349, 24.208533], [1.140377, 1.701218, 32.707505], [1.140529, 1.701, 41.064084], [3.968326, 1.13405, 24.904607], [3.981877, 1.140282, 33.269995], [3.981128, 1.138882, 41.627237], [3.994884, 1.147823, 0.265758], [1.69883, 4.546302, 24.360385], [1.701123, 4.542718, 32.707505], [1.701694, 4.542653, 41.067787], [4.529034, 3.996921, 24.956481], [4.542623, 3.981782, 33.269995], [4.543739, 3.980669, 41.627071], [4.569405, 3.959024, 0.405979], [0.37613, 0.121417, 26.704998], [0.360466, 0.08831, 35.077925], [0.359144, 0.093379, 43.437146], [2.468004, 2.899056, 26.705187], [2.481034, 2.92981, 35.077925], [2.481033, 2.925952, 43.437137], [1.140805, 1.700675, 29.100002], [1.140377, 1.701218, 37.448344], [1.150332, 1.692036, 45.819931], [3.985377, 1.141707, 28.525769], [3.981877, 1.140282, 36.885854], [3.983443, 1.142193, 45.252064], [1.700277, 4.54053, 29.073893], [1.701123, 4.542718, 37.448344], [1.698469, 4.541309, 45.801355], [4.534199, 3.990565, 28.505986], [4.542623, 3.981782, 36.885854], [4.543567, 3.982198, 45.225278], [5.282716, 5.427893, 22.556734], [5.325787, 5.590521, 30.893365], [5.322534, 5.59469, 39.256274], [5.30346, 5.563857, 47.616696], [3.200826, 2.756996, 30.893526], [3.201966, 2.75319, 39.256274], [3.220448, 2.78296, 47.615837], [-0.006289, 0.004257, 24.61437], [0.0, 0.0, 32.98875], [5.9e-05, 0.000215, 41.346945], [2.843089, 2.846602, 24.609707], [2.8415, 2.8415, 32.98875], [2.842042, 2.841334, 41.347202], [2.838884, 2.836924, 0.005578], [0.003949, 0.002473, 28.799206], [0.0, 0.0, 37.167099], [-0.003351, -0.002493, 45.52735], [2.838875, 2.835997, 28.799016], [2.8415, 2.8415, 37.167099], [2.846051, 2.847196, 45.527971], [2.874757, 5.502938, 26.71567], [2.86302, 5.518479, 35.077925], [2.863077, 5.520513, 43.438467], [5.655281, 2.679185, 26.713789], [5.66148, 2.676979, 35.077925], [5.664575, 2.676126, 43.432442], [2.808608, 0.193017, 22.568911], [2.819409, 0.161691, 30.89196], [2.81998, 0.164521, 39.256274], [2.809079, 0.182093, 47.603877], [0.020739, 3.005743, 30.897911], [0.02152, 3.006021, 39.256274], [0.028473, 3.003204, 47.608143]]}}, "run_times": ["r²SCAN relaxation of a strained layer in the DFT code, 4 runs (20 atoms): 37 to 54 s each on 16 vCPUs (AMD EPYC).", "r²SCAN bands and permittivity of a strained layer in the DFT code, 2 runs (20 atoms): 60 to 83 s each on 16 vCPUs (AMD EPYC).", "r²SCAN, HSE06, dielectric-dependent hybrid and spin–orbit levels of a strained layer in the DFT code, 2 runs (20 atoms): 201 to 375 s each on 16 vCPUs (Intel Xeon).", "r²SCAN relaxation of the superlattice (120 atoms): 375 s on 16 vCPUs (Intel Xeon)."]}